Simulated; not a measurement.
{"formula": "C4H14Cl4N2Sn", "space_group": "P2_1/c", "property": "band gap", "method": {"name": "HSE06, without phonons or spin–orbit coupling, but for the values that name the coupling", "program": "dft", "known_error": "In our tests on crystals of molecules or rare-gas atoms, HSE06's gap was 2 to 4.6 eV narrower than our G₀W₀'s and 3.8 narrower than one measured band gap, though 0.3 above one edge of absorption."}, "notes": ["HSE06's band edges were sought on its k-mesh, at points where the ground state's bands lie at or near their edges, and where its own levels pointed to a narrower gap. So a place that symmetry doesn't fix is usually taken from those bands, and is only rough.", "The change that spin–orbit coupling makes to the gap is from HSE06 made self-consistent with it.", "If this is a halide perovskite, its gap with the coupling is far too narrow: in our tests by 0.5 eV with germanium, and in static cubic cells by 1.1 to 2.1 with tin and 1.5 with lead.", "Coordinates of k are in the reciprocal axes of the conventional cell."], "structure": {"cell": {"a": 6.266, "b": 7.982, "c": 11.914, "beta": 110.12}, "sites": [["N", "4e", 0.2966, 0.1728, 0.071], ["H", "4e", 0.1518, 0.0993, 0.598], ["H", "4e", 0.1522, 0.1305, 0.4498], ["H", "4e", 0.3451, 0.1941, 0.2539], ["H", "4e", 0.3928, 0.1354, 0.0212], ["H", "4e", 0.4098, 0.0802, 0.5676], ["H", "4e", 0.4028, 0.7161, 0.283], ["H", "4e", 0.4736, 0.015, 0.2146], ["Sn", "2a", 0, 0, 0], ["C", "4e", 0.2485, 0.1472, 0.5445], ["C", "4e", 0.4376, 0.1478, 0.1979], ["Cl", "4e", 0.0111, 0.0695, 0.8034], ["Cl", "4e", 0.2773, 0.7223, 0.5175]], "relaxed_in": "r²SCAN+rVV10", "starting_structure": "a measured one from the Crystallography Open Database"}, "values": {"band_gap_eV": 5.05, "gap_type": "indirect", "valence_top_at": "zone-boundary point k = (0.5, 0, 0)", "conduction_bottom_at": "near k = (0, 0.42, 0.06)", "least_direct_gap_eV": 5.09, "least_direct_gap_at": "near k = (0.01, 0.37, 0.05)", "band_gap_with_spin_orbit_eV": 5.05, "least_direct_gap_with_spin_orbit_eV": 5.09}, "ground_state": {"method": "r²SCAN+rVV10", "program": "dft", "energy_above_hull_meV_per_atom": 101, "band_gap_eV": 4.13, "band_gap_with_spin_orbit_eV": 4.13, "magnetic_order": "none"}, "run_times": {"this_property": ["HSE06 single point with band energies, 2 runs (50 atoms, 12 k-points): 20 s (bands at 3 k-points) and 53 s (bands at 9 k-points) on 16 vCPUs.", "HSE06+SOC single point with band energies (50 atoms, 12 k-points, bands at 3 k-points): 1.8 min on 32 vCPUs (Intel Xeon).", "Together these used 76 vCPU-minutes."]}}